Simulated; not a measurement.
{"formula": "Ni3Pd3Se8", "space_group": "R-3m", "property": "electric field gradients and quadrupole couplings", "method": {"name": "r²SCAN", "program": "dft", "known_error": "In our tests on 74 crystals, none a known magnet or with a U, 83 quadrupole couplings lay typically 10% from the measured ones, but small ones can be far off, and in four salts with nearly degenerate d orbitals Fe's Mössbauer splittings were mostly 1.6 to 3 times too large."}, "notes": ["The gradients are those of the magnetic state, whose order, uneven filling of the orbitals or slight distortion can give a site a gradient or an asymmetry that the structure's symmetry forbids. An NQR line leaves out the hyperfine field of that order, which would split it.", "The remaining notes are on the crystal's structure and ground state.", "Without a U, r²SCAN can turn an insulating sulfide or selenide with moments into a metal, as r²SCAN did GaV₄S₈ in our tests, though most such metals had no gap in HSE06 either.", "r²SCAN can give a metal moments that are too large, or that the real one lacks, and can choose the wrong order."], "caution": "Some of these results are doubtful; see the notes after them.", "structure": {"cell": {"a": 7.255, "c": 17.665}, "sites": [["Ni", "3a", 0, 0, 0], ["Ni", "6c", 0, 0, 0.376], ["Pd", "9d", 0.5, 0, 0.5], ["Se", "6c", 0, 0, 0.2462], ["Se", "18h", 0.1578, 0.8422, 0.0818]], "relaxed_in": "r²SCAN", "starting_structure": "a calculated one from the Alexandria database"}, "values": {"sites": null}, "ground_state": {"method": "r²SCAN", "program": "dft", "energy_above_hull_meV_per_atom": 32, "magnetic_order": "ferrimagnetic", "kind_of_order_is_decided_in_this_method": false}, "notes_on_the_results": {"notes": ["The gradients are for atoms at rest. Vzz is the tensor's principal value of largest size, in 10²¹ V/m², and η its asymmetry. C_Q is the size of eQVzz/h, for ⁶¹Ni, which has spin 3/2 and Q = +162 mb (Stone, IAEA, INDC(NDS)-0833, 2021). A site's number counts its element's sites in the structure's order. None is given as a value, since a gradient at Ni didn't settle.", "At Ni1, Vzz = −2.17 along c and η = 0, so ⁶¹Ni has C_Q = 8.49 MHz and its NQR line at 4.24 MHz.", "The gradient at Ni2 didn't settle, since its Vzz of about +0.05 changes by 0.10 on a coarser mesh of k-points.", "By Löwdin's projections, Ni1's d orbitals hold 8.64 electrons, and dxy + dx²−y² − (dxz + dyz)/2 − dz² is −0.06, with z along the axis of Vzz. These counts move charge from anions to cations, so they compare only between sites with like neighbours, and to about 0.03 electron. A positive imbalance makes Vzz more positive, but uneven p orbitals, which aren't counted, often outweigh it.", "Vzz at other sites: Pd −3.00, Se1 +1.31, Se2 −5.90. Vzz at Pd is unsure, since it's what is left of large parts that cancel, on which our codes have disagreed.", "At another element's site that isn't called unsure, a coarser mesh of k-points may change the gradient by up to a quarter, or by 0.04 × 10²¹ V/m² where it is small.", "The remaining notes are on the crystal's structure and ground state.", "The magnetic order is undecided, since the lowest states are too close to rank with confidence."]}, "run_times": {"this_property": ["r²SCAN single point with electric field gradients, 2 runs (14 atoms, spin-polarised): 55 s (7×7×7 k-mesh) and 99 s (9×9×9 k-mesh) on 16 vCPUs (AMD EPYC).", "r²SCAN single point (14 atoms, 400 k-points, spin-polarised): 1.9 min on 16 vCPUs (Intel Xeon).", "Together these used 72 vCPU-minutes."]}}